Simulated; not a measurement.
{"formula": "YMn2Si2", "space_group": "I4/mmm", "property": "phonon-limited electrical resistivity", "method": {"name": "Harmonic phonons and their coupling to each spin's electrons by linear response in PBEsol, without spin–orbit coupling, and then the Boltzmann equation with the spins held in the ground state's order, whose result our own script scales to the converged plasma energies", "program": "dft", "known_error": "It leaves out magnons and disorder of the spins, and in our tests it gave 0.24 to 0.79 times the measured resistivities of seven magnets that are ordered at 300 K, and Fe's current a polarisation of 21%, against 77% measured in a film (arXiv:2412.20531)."}, "notes": ["The mesh of phonons stands for a supercell 12 Å wide.", "The resistivity that is given without an axis is the inverse of the conductivity's mean over directions, any mean free path is a mean too, and each plasma energy a root mean square.", "Magnons and disorder of the spins are left out. They add to the resistivity and mix the two spins' currents, the more so the nearer the ordering temperature is, which isn't calculated here.", "A magnet's phonons are interpolated plainly, with no correction from the mesh for the Fermi surface, which can put λ a fifth or more off.", "These numbers are for spins that are held in order, which can itself make directions differ. If the real crystal orders only below 300 K, or not at all, then at 300 K its current isn't polarised, and any disordered moments may scatter more than the phonons do.", "It's in PBEsol since the DFT code's linear response in r²SCAN doesn't take magnets.", "The remaining notes are on the crystal's structure and ground state.", "r²SCAN can give a metal moments that are too large, or that the real one lacks, and can choose the wrong order."], "caution": "Some of these results are doubtful; see the notes after them.", "structure": {"cell": {"a": 3.882, "c": 10.486}, "sites": [["Y", "2a", 0, 0, 0], ["Mn", "4d", 0, 0.5, 0.25], ["Si", "4e", 0, 0, 0.3821]], "relaxed_in": "r²SCAN", "starting_structure": "a calculated one from the Materials Project"}, "values": {"resistivity_300K_microohm_cm": 30, "resistivity_by_axis_300K_microohm_cm": {"a": 32, "c": 26}, "current_weighted_mean_free_path_300K_nm": 6.7, "size_of_the_currents_spin_polarisation_percent": 0, "carriers_by_spin": {"each": {"plasma_energy_eV": 2.1, "states_at_fermi_level_per_eV_per_atom": 0.24, "electron_phonon_coupling_lambda": 0.24, "transport_electron_phonon_coupling": 0.25}}}, "measured": ["The measured Néel temperature is 510 K (quoted by Felner et al., arXiv:1311.1984, 2013)."], "ground_state": {"method": "r²SCAN", "program": "dft", "energy_above_hull_meV_per_atom": 0, "magnetic_order": "antiferromagnetic"}, "notes_on_the_results": {"notes": ["The values aren't for the structure given, but for the one to which it relaxes again in PBEsol, where its volume is 4.1% smaller. The moments within its atoms' spheres are 25% below the ground state's.", "The two spins conduct alike along every direction, so the current isn't polarised.", "Any mean free path isn't scaled to the converged plasma energies, and its convergence wasn't checked. With an eighth of the points on the mesh for the Fermi surface, the resistivity differs by up to 2%. For any spin that carries much of the current, the full mesh's density of states is within 3% of the converged one. The phonons' own mesh wasn't refined. At q = (0.5, 0, 0), q = (0.5, 0, 0.5), q = (0.5, 0.5, 0) and q = (0.5, 0.5, 0.5) in the reciprocal axes of the cell that is given, where a distortion would double the magnetic cell, the phonons are merely interpolated, so an instability there could be missed."]}, "run_times": {"this_property": ["PBEsol single point, 2 runs (10 atoms, spin-polarised): 9 s (72 k-points) and 23 s (588 k-points) on 4 vCPUs (AMD EPYC).", "PBEsol relaxation (10 atoms, 256 k-points, spin-polarised, 7 steps): 8 s on 16 vCPUs (AMD EPYC).", "PBEsol DFPT electron–phonon coupling with its ground state and Boltzmann resistivity (10 atoms, 486 k-points, 18-point q-mesh, 9,216-point fine k- and q-mesh, spin-polarised): 27 min on 60 vCPUs (Intel Xeon).", "Together these used 27 vCPU-hours."]}}